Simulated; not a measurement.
{"formula": "Sr2InS4", "space_group": "P-1", "property": "refractive index and optical absorption", "method": {"name": "r²SCAN+rVV10 by independent particles, moved to HSE06's gap, without excitons, local fields, phonons or spin–orbit coupling", "program": "dft", "known_error": "In our tests on 54 crystals with direct gaps over 1.2 eV, it missed the refractive index measured below the gap by 3% on average, while Abbe numbers were about a quarter too high, and absorption near the edge was often only half the measured."}, "notes": ["The onsets share the error of HSE06's gap. In our tests on 150 semiconductors to which it gave 1 to 4 eV, HSE06 missed the measured gap by 0.3 eV on average, and was up to about 1 eV too narrow in ionic ones.", "Coordinates of k are in the reciprocal axes of the conventional cell.", "The remaining notes are on the crystal's structure and ground state.", "The gap in r²SCAN+rVV10 is typically 20 to 30% too narrow, by our tests."], "caution": "Some of these results are doubtful; see the notes after them.", "values": {"refractive_index_at_long_wavelengths": 2.22, "electronic_permittivity": 4.95, "refractive_index_at_589_nm": 2.32, "refractive_index_at_589_nm_by_polarisation": {"at 27° from b": 2.28, "at 27° from a": 2.33, "at 27° from c": 2.34}, "birefringence_at_long_wavelengths": 0.057, "birefringence_at_589_nm": 0.065, "abbe_number": 17, "onset_of_direct_absorption_at_1_per_μm_eV": 3.62, "onset_above_band_gap_eV": 0.86, "onset_of_direct_absorption_at_10_per_μm_eV": 4.17, "direct_absorption_at_589_nm_per_μm": 0, "efficiency_of_an_ideal_solar_cell_0.5_μm_thick_by_direct_absorption_percent": 3.1}, "structure": {"cell": {"a": 5.931, "b": 9.627, "c": 12.703, "alpha": 104.1, "beta": 90.37, "gamma": 90.69}, "sites": [["Sr", "2i", 0.2405, 0.0827, 0.3755], ["Sr", "2i", 0.2527, 0.6223, 0.4789], ["Sr", "2i", 0.2561, 0.4252, 0.108], ["Sr", "2i", 0.2593, 0.884, 0.8438], ["In", "2i", 0.1689, 0.8043, 0.1067], ["In", "2i", 0.3148, 0.2115, 0.6975], ["S", "2i", 0.072, 0.3571, 0.3105], ["S", "2i", 0.2423, 0.3339, 0.5587], ["S", "2i", 0.2441, 0.0532, 0.1157], ["S", "2i", 0.2458, 0.6199, 0.9445], ["S", "2i", 0.2532, 0.2109, 0.8871], ["S", "2i", 0.2595, 0.9508, 0.6078], ["S", "2i", 0.2593, 0.7444, 0.2806], ["S", "2i", 0.4279, 0.3566, 0.3103]], "relaxed_in": "r²SCAN+rVV10", "starting_structure": "a guess, made by putting other elements into another crystal's structure, and relaxing or resizing it with learned potentials"}, "ground_state": {"method": "r²SCAN+rVV10", "program": "dft", "energy_above_hull_meV_per_atom": 34, "magnetic_order": "none"}, "notes_on_the_results": {"notes": ["Every transition is moved up by 0.78 eV, which makes the least direct gap 2.76 eV, as in HSE06. That is also its band gap.", "The transition across r²SCAN+rVV10's least direct gap, at the zone-boundary point k = (0.5, 0, 0), is weak: its Kane energy 2|p|²/m is 0.05 eV, as a mean over polarisations. Several states lie at each end, and the Kane energy is summed over those at one end. The first transition at that point whose mean Kane energy is 1 eV or more lies 2.22 eV higher.", "Direct absorption that is under 1 per μm, but can still matter in a thick piece, begins at the least direct gap of 2.76 eV.", "Some polarisation reaches 1 per μm at 2.81 eV, but from 3.22 to 3.46 eV none does, and only at 3.75 eV do they all. The first polarisation lies nearly perpendicular to the ac plane and the last at 26° from c, 59° apart. In between, the strongest absorption falls back to 0.63 per μm, at 3.03 eV.", "Up to 10 eV, the mean ε₂, smoothed by 0.1 eV, has a peak of 9.9 at 6.8 eV.", "Sunlight (AM1.5G) offers 3.5 mA/cm² above the band gap of 2.76 eV, of which a film 500 nm thick on a mirror, with no reflection at its front, absorbs 1.4. With only the radiative loss of a perfect absorber with that gap, a film's efficiency would be 3.1%.", "A weaker band lies below the main absorption, and the onset at 1 per μm may be either's."]}, "run_times": {"this_property": ["HSE06 single point with band energies (28 atoms, 18 k-points, bands at 6 k-points): 37 s on 32 vCPUs (AMD EPYC).", "r²SCAN+rVV10 single point with independent-particle optics (28 atoms, 24 k-points, 12-point k-mesh for the optics, 282 bands, k·p interpolation between the k-points): 63 s on 16 vCPUs (AMD EPYC).", "r²SCAN+rVV10 single point with independent-particle optics (28 atoms, 24 k-points, 1 k-point for the optics, 89 empty bands): 28 s on 16 vCPUs (AMD EPYC).", "Together these used 44 vCPU-minutes."]}}